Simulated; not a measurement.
{"formula": "V2PtN", "space_group": "R-3m", "property": "magnetic ordering temperature, exchange couplings and magnons", "method": {"name": "r²SCAN linear response, with a classical Monte Carlo", "program": "The DFT code and UppASD 6.0.2"}, "notes": ["The spins are turned slightly, with all the electrons free to relax, and the energy is mapped on E = −Σ J e·e over pairs of unit vectors, so a positive J favours parallel spins.", "The Curie–Weiss temperature is much rougher than an ordering temperature, and can have the wrong sign where couplings compete.", "A coupling's neighbours are the number of such pairs that an atom of its first site has, on average.", "The values leave out spin–orbit coupling."], "caution": "Some of these results are doubtful; see the notes after them.", "structure": {"cell": {"a": 2.88, "c": 19.468}, "sites": [["V", "6c", 0, 0, 0.2216], ["Pt", "3a", 0, 0, 0], ["N", "3b", 0, 0, 0.5]], "relaxed_in": "r²SCAN", "starting_structure": "a calculated one from the Alexandria database"}, "values": {"neel_temperature_K": null, "mean_field_temperature_K": 243, "curie_weiss_temperature_K": -552, "model_keeps_the_order": true, "magnon_bandwidth_meV": 179, "fastest_magnon_speed_km_per_s": 48, "mean_spins_with_what_they_induce_μB": {"V": 0.7}, "chief_couplings": [{"pair": "V–V", "distance_Å": 2.71, "neighbours": 3, "spins": "opposed", "J_meV": -19.4}, {"pair": "V–V", "distance_Å": 2.88, "neighbours": 6, "spins": "parallel", "J_meV": -5.3}, {"pair": "V–V", "distance_Å": 3.95, "neighbours": 3, "spins": "opposed", "J_meV": -12.4}, {"pair": "V–V", "distance_Å": 4.89, "neighbours": 6, "spins": "opposed", "J_meV": -1.3}, {"pair": "V–V", "distance_Å": 4.99, "neighbours": 6, "spins": "parallel", "J_meV": -2.0}, {"pair": "V–V", "distance_Å": 5.47, "neighbours": 3, "spins": "parallel", "J_meV": 3.2}]}, "ground_state": {"method": "r²SCAN", "program": "dft", "energy_above_hull_meV_per_atom": 90, "magnetic_order": "antiferromagnetic"}, "notes_on_the_results": {"notes": ["The state that began with all its spins parallel has lost its moments, and lies 5.4 meV per spin above this order in r²SCAN, which is far less than parallel spins do in the model. So its spins don't follow the model, and none of these values can be relied on.", "In this calculation it is a metal. The moment on Pt (0.10 μB) counts as induced, and not as a spin. Induced moments are by Hirshfeld's partitioning.", "All of one atom's couplings add up to: V +62.7 meV. In such a sum each counts as positive where it favours this order. The model fades them out between 12 and 24 Å, and each sum is of the faded ones, though the chief couplings are given whole. In the model, parallel spins lie 103 meV per spin above this order, with the structure held.", "This order isn't quite stable in the model, but cooling it in UppASD finds nothing that is lower by a thousandth of its energy. But the DFT code, with all the couplings that its k-mesh gives and none faded out, warned that the order is unstable. So it is doubtful that the order holds, though the model keeps it.", "In a classical Monte Carlo (UppASD) it orders at 128 K, against 243 K in mean field. In two directions or three the order has next to no stiffness against a slow twist, since its couplings are weak there, or cancel. The Monte Carlo's figure then rests on what little holds the order together, and on the shape of the sample that was simulated, so it isn't given as a value. Whether and where the real crystal orders would also depend on quantum fluctuations and on the anisotropy, which is left out.", "The magnons are from linear spin-wave theory without anisotropy. The long waves' speed in the slowest direction couldn't be settled. The higher magnons would be broadened by the electrons' spin flips. The model holds these small moments at a fixed size, so its magnons may be far off.", "The response is on a k-mesh of 1,323 points, with a smearing of 0.1 eV.", "A metal's distant couplings converge slowly. In our test on 142 metals of up to 16 atoms, by the force theorem, a k-mesh 1.5 times as fine, with the couplings faded out by 36 Å, changed the mean-field temperature by a median 1%. It changed those stiffnesses and magnon speeds that we would give as values by a median 3%, and one in ten by over 14%, and it reversed the order's stability against small turns in 9 of the metals.", "The remaining notes are on the crystal's structure and ground state.", "DFT often gives a metal weak moments that the real one lacks, so this one's may not be real."]}, "run_times": {"this_property": ["r²SCAN single point (8 atoms, 196 k-points, spin-polarised, light settings): 10 s on 4 vCPUs (Intel Xeon).", "r²SCAN single point with exchange couplings (8 atoms, 1,323 k-points, spin-polarised): 9.8 min on 8 vCPUs (Intel Xeon).", "UppASD, classical Heisenberg Monte Carlo temperature scan with the model's ground state and spin waves (4 spins and 4,910 couplings per cell, supercells of some thousands of spins): 14 min on 4 vCPUs (AMD EPYC).", "Together these used 2.3 vCPU-hours."]}}